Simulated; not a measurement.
{"formula": "Y3ThP4", "space_group": "Cmmm", "property": "electric field gradients and quadrupole couplings", "method": {"name": "r²SCAN", "program": "dft", "known_error": "In our tests on 74 crystals, 83 quadrupole couplings of various elements lay typically 10% from the measured ones, and within 25% four times in five, though small ones can be far off."}, "notes": ["The gradients are for atoms at rest. Vzz is the tensor's principal value of largest size. A coupling is the size of eQVzz/h, for the isotope's tabulated quadrupole moment Q (Stone, IAEA, INDC(NDS)-0833, 2021). A site's number counts its element's sites in the structure's order.", "Spin–orbit coupling is left out, which can move the gradients at and beside Th. In our tests it moved some heavy elements' by next to nothing, and Bi's in Bi₂Se₃ by over half.", "We haven't compared a gradient at Th with measurement, so the known error doesn't cover it."], "values": {"sites": {"Y1": {"Vzz_1e21_V_per_m2": 0.39, "asymmetry": 0.14}, "Y2": {"Vzz_1e21_V_per_m2": 0.57, "asymmetry": 0.8}, "Th": {"Vzz_1e21_V_per_m2": 2.45, "asymmetry": 0.54, "Vzz_axis": "along a", "isotope": "229Th", "quadrupole_coupling_size_MHz": 184, "highest_NQR_line_MHz": 52.6}, "P1": {"Vzz_1e21_V_per_m2": 1.02, "asymmetry": 0.24}, "P2": {"Vzz_1e21_V_per_m2": -1.13, "asymmetry": 0.04}}}, "structure": {"cell": {"a": 8.099, "b": 11.454, "c": 4.061}, "sites": [["Y", "2a", 0, 0, 0], ["Y", "4f", 0.25, 0.25, 0.5], ["Th", "2b", 0.5, 0, 0], ["P", "4h", 0.2457, 0, 0.5], ["P", "4i", 0, 0.2483, 0]], "relaxed_in": "r²SCAN", "starting_structure": "a calculated one from the Alexandria database"}, "ground_state": {"method": "r²SCAN", "program": "dft", "energy_above_hull_meV_per_atom": 2, "magnetic_order": "none"}, "notes_on_the_results": {"notes": ["At Y1, Y2, P1 and P2, a coarser mesh of k-points may change the gradient by up to a quarter, or by 0.04 × 10²¹ V/m² where it is small."]}, "run_times": {"this_property": ["r²SCAN single point with electric field gradients, 2 runs (8 atoms): 12 s (960 k-points) and 20 s (2,000 k-points) on 16 vCPUs (Intel Xeon)."]}}